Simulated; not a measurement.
{"formula": "Ag2VF6", "space_group": "P4_2/mnm", "property": "infrared spectrum", "method": {"name": "r²SCAN+U (U = 1 eV on V), from the harmonic vibrations at Γ and the Born charges, with those charges from Berry phases, and with the electronic permittivity in HSE06", "program": "dft", "known_error": "In our tests of r²SCAN on 200 measured infrared and Raman lines of 41 crystals, half of the frequencies were within 1.6% and nine in ten within 7%, soft ones worst, but no intensity was compared with a measurement; none of those tests was on a magnet."}, "notes": ["In our tests HSE06's electronic permittivity was 5% below the measured one in MnO, and 7 to 25% below PBEsol+U's in four oxides.", "By symmetry, the optical modes are 4A1g + 2B1g + 4B2g + 6Eg, seen in Raman spectra alone; 4A2u + 8Eu, seen in infrared spectra alone; and A1u + 2A2g + 5B1u + B2u, seen in neither.", "Only a few kinds of bond are examined in naming a mode's motion, so it may also stretch others.", "The lines are at their harmonic, transverse frequencies, and a negative one is imaginary. Stability away from Γ wasn't calculated. Intensities are areas, averaged over directions and for a mole of the formula as it's written. A relative one has the largest as 100, and is null where symmetry forbids the line. Brackets give the direction of the field that is absorbed. Only the main shares of the kinetic energy are given.", "The remaining notes are on the crystal's structure and ground state.", "In our tests on five chlorides and bromides, the gap in r²SCAN with a U was up to 1.5 eV too narrow. We have tested no fluoride, whose gap may be several eV too narrow.", "r²SCAN+U can choose the wrong magnetic order, or give one to a crystal that really has none.", "A U can give moments to a compound with one d electron that really has none, as it does the metal SrVO₃, and VO₂, whose ions really pair."], "caution": "Some of these results are doubtful; see the notes after them.", "values": {"infrared_active_lines": 12, "strongest_line_cm-1": null, "as_calculated_for_the_unstable_structure": {"strongest_line_cm-1": 577, "its_intensity_km_per_mol": 1012, "total_intensity_km_per_mol": 3293, "highest_polar_longitudinal_frequency_cm-1": 675, "lines": [{"frequency_cm-1": -39, "symmetry": "B1g", "relative_intensity": null, "raman_active": true, "kinetic_energy": "F 100%", "motion": "turns VF₆ groups"}, {"frequency_cm-1": -34, "symmetry": "A2g", "relative_intensity": null, "raman_active": false, "kinetic_energy": "F 100%", "motion": "turns VF₆ groups"}, {"frequency_cm-1": 6, "symmetry": "Eg", "relative_intensity": null, "raman_active": true, "kinetic_energy": "Ag 77%, F 23%"}, {"frequency_cm-1": 34, "symmetry": "Eu (⊥ c)", "relative_intensity": 0, "raman_active": false, "kinetic_energy": "Ag 48%, F 35%, V 17%"}, {"frequency_cm-1": 62, "symmetry": "B1u", "relative_intensity": null, "raman_active": false, "kinetic_energy": "Ag 86%"}, {"frequency_cm-1": 70, "symmetry": "Eg", "relative_intensity": null, "raman_active": true, "kinetic_energy": "Ag 54%, F 46%"}, {"frequency_cm-1": 76, "symmetry": "Eu (⊥ c)", "relative_intensity": 10, "raman_active": false, "kinetic_energy": "Ag 49%, F 45%"}, {"frequency_cm-1": 95, "symmetry": "A1g", "relative_intensity": null, "raman_active": true, "kinetic_energy": "Ag 99%"}, {"frequency_cm-1": 103, "symmetry": "Eg", "relative_intensity": null, "raman_active": true, "kinetic_energy": "F 55%, Ag 45%"}, {"frequency_cm-1": 109, "symmetry": "B2g", "relative_intensity": null, "raman_active": true, "kinetic_energy": "Ag 97%"}, {"frequency_cm-1": 111, "symmetry": "Eu (⊥ c)", "relative_intensity": 6, "raman_active": false, "kinetic_energy": "F 72%, Ag 26%"}, {"frequency_cm-1": 137, "symmetry": "B1u", "relative_intensity": null, "raman_active": false, "kinetic_energy": "F 61%, V 31%", "motion": "shifts VF₆ groups"}, {"frequency_cm-1": 138, "symmetry": "A2u (∥ c)", "relative_intensity": 13, "raman_active": false, "kinetic_energy": "Ag 43%, F 43%", "motion": "shifts VF₆ groups"}, {"frequency_cm-1": 142, "symmetry": "A1u", "relative_intensity": null, "raman_active": false, "kinetic_energy": "F 100%", "motion": "bends VF₆ groups"}, {"frequency_cm-1": 147, "symmetry": "B2u", "relative_intensity": null, "raman_active": false, "kinetic_energy": "F 100%", "motion": "bends VF₆ groups"}, {"frequency_cm-1": 167, "symmetry": "Eg", "relative_intensity": null, "raman_active": true, "kinetic_energy": "F 78%, Ag 22%", "motion": "turns VF₆ groups"}, {"frequency_cm-1": 202, "symmetry": "Eu (⊥ c)", "relative_intensity": 2, "raman_active": false, "kinetic_energy": "F 65%, Ag 18%, V 16%", "motion": "stretches Ag–F"}, {"frequency_cm-1": 230, "symmetry": "B1g", "relative_intensity": null, "raman_active": true, "kinetic_energy": "F 100%", "motion": "bends VF₆ groups"}, {"frequency_cm-1": 232, "symmetry": "A2g", "relative_intensity": null, "raman_active": false, "kinetic_energy": "F 100%", "motion": "bends VF₆ groups"}, {"frequency_cm-1": 240, "symmetry": "B1u", "relative_intensity": null, "raman_active": false, "kinetic_energy": "F 94%", "motion": "bends VF₆ groups"}, {"frequency_cm-1": 246, "symmetry": "A2u (∥ c)", "relative_intensity": 0, "raman_active": false, "kinetic_energy": "F 97%", "motion": "bends VF₆ groups"}, {"frequency_cm-1": 251, "symmetry": "Eg", "relative_intensity": null, "raman_active": true, "kinetic_energy": "F 99%", "motion": "bends VF₆ groups"}, {"frequency_cm-1": 261, "symmetry": "Eu (⊥ c)", "relative_intensity": 6, "raman_active": false, "kinetic_energy": "F 61%, V 37%", "motion": "bends VF₆ groups"}, {"frequency_cm-1": 274, "symmetry": "A1g", "relative_intensity": null, "raman_active": true, "kinetic_energy": "F 99%", "motion": "bends VF₆ groups"}, {"frequency_cm-1": 277, "symmetry": "Eu (⊥ c)", "relative_intensity": 1, "raman_active": false, "kinetic_energy": "F 77%, V 22%", "motion": "bends VF₆ groups"}, {"frequency_cm-1": 308, "symmetry": "B2g", "relative_intensity": null, "raman_active": true, "kinetic_energy": "F 97%", "motion": "bends VF₆ groups"}, {"frequency_cm-1": 320, "symmetry": "B1u", "relative_intensity": null, "raman_active": false, "kinetic_energy": "F 84%, V 16%", "motion": "bends VF₆ groups"}, {"frequency_cm-1": 332, "symmetry": "A2u (∥ c)", "relative_intensity": 8, "raman_active": false, "kinetic_energy": "F 78%, V 22%", "motion": "bends VF₆ groups"}, {"frequency_cm-1": 456, "symmetry": "A1g", "relative_intensity": null, "raman_active": true, "kinetic_energy": "F 100%", "motion": "stretches V–F antisymmetrically"}, {"frequency_cm-1": 457, "symmetry": "B2g", "relative_intensity": null, "raman_active": true, "kinetic_energy": "F 100%", "motion": "stretches V–F antisymmetrically"}, {"frequency_cm-1": 465, "symmetry": "Eg", "relative_intensity": null, "raman_active": true, "kinetic_energy": "F 100%", "motion": "stretches V–F antisymmetrically"}, {"frequency_cm-1": 519, "symmetry": "A2u (∥ c)", "relative_intensity": 80, "raman_active": false, "kinetic_energy": "F 51%, V 48%", "motion": "stretches V–F antisymmetrically"}, {"frequency_cm-1": 524, "symmetry": "Eu (⊥ c)", "relative_intensity": 99, "raman_active": false, "kinetic_energy": "F 57%, V 43%", "motion": "stretches V–F antisymmetrically"}, {"frequency_cm-1": 577, "symmetry": "Eu (⊥ c)", "relative_intensity": 100, "raman_active": false, "kinetic_energy": "F 58%, V 41%", "motion": "stretches V–F antisymmetrically"}, {"frequency_cm-1": 591, "symmetry": "A1g", "relative_intensity": null, "raman_active": true, "kinetic_energy": "F 100%", "motion": "stretches V–F symmetrically"}, {"frequency_cm-1": 591, "symmetry": "B2g", "relative_intensity": null, "raman_active": true, "kinetic_energy": "F 100%", "motion": "stretches V–F symmetrically"}, {"frequency_cm-1": 613, "symmetry": "B1u", "relative_intensity": null, "raman_active": false, "kinetic_energy": "F 51%, V 48%", "motion": "stretches V–F antisymmetrically"}]}}, "structure": {"cell": {"a": 5.137, "c": 10.299}, "sites": [["Ag", "4e", 0, 0, 0.3385], ["V", "2a", 0, 0, 0], ["F", "4f", 0.2487, 0.2487, 0], ["F", "8j", 0.3218, 0.3218, 0.3678]], "relaxed_in": "r²SCAN+U (U = 1 eV on V)", "starting_structure": "a calculated one from the Open Quantum Materials Database"}, "ground_state": {"method": "r²SCAN+U", "program": "dft", "energy_above_hull_meV_per_atom": 8, "magnetic_order": "antiferromagnetic", "kind_of_order_is_decided_in_this_method": false}, "notes_on_the_results": {"notes": ["The second strongest line, at 524 cm⁻¹, is 99% as strong as the strongest, so a small error could make them change places. No line or strength counts as a value, since the structure is unstable.", "The Born charges, as means over directions and each element's atoms, are 1.36 for Ag, 4.68 for V and −1.23 for F. A line's dipole needn't follow from the mean Born charges, since their principal values run from −2.54 to −0.55 for F.", "An imaginary frequency means that in r²SCAN+U the crystal would distort along that vibration. Moving the atoms along the vibration at 39i cm⁻¹ would lower the space group to Pnnm.", "The remaining notes are on the crystal's structure and ground state.", "The crystal lies 8 meV per atom above another structure of this formula, one from our own calculations in space group P-1.", "The magnetic order is undecided, since the lowest states are too close to rank with confidence.", "The gap depends on the order: in r²SCAN+U and on the same k-points, another state, with a net moment of 1.0 μB per formula unit, has a gap that is 0.08 eV narrower."]}, "run_times": {"this_property": ["r²SCAN+U finite-difference Γ-point phonons with their ground state, 2 runs (18 atoms, spin-polarised): 16 min (100 k-points) and 36 min (384 k-points) on 16 vCPUs (Intel Xeon).", "r²SCAN+U single point with Berry-phase polarisation, 13 runs (18 atoms, 256 k-points, spin-polarised): 22 s to 3.6 min each on 16 vCPUs (Intel Xeon), summing to 16 min.", "HSE06 single point (18 atoms, 36 k-points, spin-polarised): 2.9 min on 16 vCPUs (Intel Xeon).", "HSE06 DFPT permittivity and Born charges with their ground state (18 atoms, 36 k-points, further k-points of its own for the field's response, spin-polarised): 5.9 min on 32 vCPUs (Intel Xeon).", "Together these used 22 vCPU-hours."]}}